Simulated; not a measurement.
{"formula": "Rb2NpCl8", "space_group": "P-1", "property": "refractive index and optical absorption", "method": {"name": "r²SCAN+rVV10 by independent particles, moved to HSE06's gap, without excitons, local fields, phonons or spin–orbit coupling", "program": "dft", "known_error": "We have no test on magnets, and in our tests on 54 other crystals with direct gaps over 1.2 eV, it missed the refractive index measured below the gap by 3% on average."}, "notes": ["Spin–orbit coupling, which is left out, splits a partly filled f shell, and may change the gap and this spectrum markedly.", "The onsets share the error of HSE06's gap. We have no test on such magnets, and in our tests on four magnetic dioxides of actinides HSE06 missed the measured gap by 0.3 eV on average.", "Coordinates of k are in the reciprocal axes of the conventional cell.", "The remaining notes are on the crystal's structure and ground state.", "A partly filled 5f shell has several states in r²SCAN, and a calculation can end in one that is up to 0.1 eV per atom above the lowest, with another gap and another ranking of the magnetic orders. An order of the 5f electrons can distort a crystal far more here than it really does: in our tests it strained a cubic one by 3.5%.", "The ground state's moments on neptunium are the spins alone, without the orbital moments that spin–orbit coupling brings. The real moments on neptunium, and their order, may be quite different, or they may vanish.", "r²SCAN puts the filled 5f levels of neptunium too high and the empty ones too low, so the real gap may be much wider than r²SCAN's, as it was by 1.5 to 2 eV in our tests of three dioxides.", "With spin–orbit coupling a gap in r²SCAN+rVV10 is usually too narrow, so it needn't be nearer the real one than the gap without.", "r²SCAN+rVV10 can choose the wrong magnetic order, or give one to a crystal that really has none."], "caution": "Some of these results are doubtful; see the notes after them.", "values": {"refractive_index_at_long_wavelengths": 1.72, "electronic_permittivity": 2.94, "refractive_index_at_589_nm": 1.75, "refractive_index_at_589_nm_by_polarisation": {"at 43° from c": 1.67, "at 32° from b": 1.68, "at 41° from a": 1.89}, "birefringence_at_long_wavelengths": 0.192, "birefringence_at_589_nm": 0.22, "abbe_number": 29, "onset_of_direct_absorption_at_1_per_μm_eV": 3.68, "onset_above_band_gap_eV": 0.17, "onset_of_direct_absorption_at_10_per_μm_eV": 4.76, "direct_absorption_at_589_nm_per_μm": 0, "efficiency_of_an_ideal_solar_cell_0.5_μm_thick_by_direct_absorption_percent": 0.5}, "structure": {"cell": {"a": 6.281, "b": 7.068, "c": 8.486, "alpha": 110.12, "beta": 102.63, "gamma": 91.69}, "sites": [["Rb", "2i", 0.2393, 0.3823, 0.7398], ["Np", "1a", 0, 0, 0], ["Cl", "2i", 0.0449, 0.7983, 0.6826], ["Cl", "2i", 0.187, 0.7295, 0.108], ["Cl", "2i", 0.3649, 0.2284, 0.0785], ["Cl", "2i", 0.3968, 0.9364, 0.5506]], "relaxed_in": "r²SCAN+rVV10", "starting_structure": "a calculated one from the Alexandria database"}, "ground_state": {"method": "r²SCAN+rVV10", "program": "dft", "energy_above_hull_meV_per_atom": 29, "magnetic_order": "ferromagnetic", "kind_of_order_is_decided_in_this_method": false}, "notes_on_the_results": {"notes": ["Every transition is moved up by 1.80 eV, which makes the least direct gap 3.57 eV, as in HSE06. The band gap in HSE06 is 3.51 eV, and without phonons nothing is absorbed between the two.", "The transition across r²SCAN+rVV10's least direct gap, at the zone-boundary point k = (0.5, 0, −0.5), is forbidden or nearly so: its Kane energy 2|p|²/m is under 0.01 eV. No transition at that point up to 3.0 eV higher has a mean Kane energy of 1 eV.", "Some polarisation reaches 1 per μm at 3.67 eV, but from 4.39 to 4.58 eV none does, and only at 4.68 eV do they all. The first polarisation lies at 36° from c and the last at 36° from b, 69° apart. In between, the strongest absorption falls back to 0.00 per μm, at 4.50 eV.", "Up to 11 eV, the mean ε₂, smoothed by 0.1 eV, has 6 peaks, of which the lowest in energy and the most prominent are 0.39 at 4.2 eV, 2.6 at 5.9 eV, 3.1 at 6.9 eV and 2.9 at 10.1 eV.", "The shift exceeds the gap that it corrects, so the strength of the absorption near the edge is uncertain. Where that absorption is strong, the index is uncertain too, even at long wavelengths. In a magnet one shift for all transitions is crude, and those within an ion's own shell, which colour many such crystals, are missing. Local fields, which are strong in a molecule or a molecular ion, would lower the index most along its bonds, and can halve the birefringence. With Np, spin–orbit coupling could lower the edge by anything from almost nothing to about 1.2 eV, and no value from this spectrum is corrected for that. If p, d or f levels of Np form a band edge, spin–orbit coupling mixes them, which can brighten a weak or forbidden transition, though not one that parity forbids, and can shrink the spread between polarisations. r²SCAN+rVV10 misplaces the f levels of Np, so the transitions from or to them are unreliable.", "A weaker band lies below the main absorption, and the onset at 1 per μm may be either's.", "The remaining notes are on the crystal's structure and ground state.", "The crystal's relaxation began in space group C2/m with 11 atoms in the primitive cell, and didn't keep that symmetry.", "The magnetic order is undecided, since the lowest states are too close to rank with confidence."]}, "run_times": {"this_property": ["HSE06 single point with band energies, 2 runs (11 atoms, 30 k-points, bands at 7 k-points, spin-polarised): 4.3 to 4.7 min each on 16 vCPUs.", "PBEsol+U single point, 2 runs (11 atoms, 8 k-points, spin-polarised): 6 to 33 s each on 4 vCPUs (AMD EPYC).", "PBEsol+U search for the lowest filling of the orbitals (11 atoms, 8 k-points, spin-polarised, light settings): 24 s on 4 vCPUs (AMD EPYC).", "r²SCAN+rVV10 single point with independent-particle optics, 2 runs (11 atoms, 120 k-points, spin-polarised): 5.8 min (1 k-point for the optics, 34 empty bands) and 14 min (72 empty bands, k·p interpolation between the k-points) on 16 vCPUs (Intel Xeon).", "Together these used 7.8 vCPU-hours."]}}